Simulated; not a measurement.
{"formula": "KMgF3", "space_group": "Pm-3m", "property": "the optical frequencies, with the atoms that move in each", "method": {"name": "lattice dynamics at Γ, starting from the crystal as relaxed in HSE06", "program": "our DFT code", "run_in": "HSE06", "as_run": ["Our DFT code calculated the vibrations at Γ by perturbation theory in HSE06, for the relaxed crystal."], "in_general": "The harmonic frequencies at the zone centre of the primitive cell are calculated in the ground state's own method and magnetic order, for a metal or an insulator. They leave out the longitudinal shift, anharmonicity and the rest of the zone, so they can't show that a crystal is stable. Against 15 or more crystals' measurements, r²SCAN's and HSE06's highest frequency was typically 2 or 3% off, more if soft. Our DFT code gives the force constants, or VASP the forces on displaced atoms, from which our own scripts take them. The scripts impose the crystal's symmetry and the acoustic sum rule, and find the modes."}, "notes": ["Our DFT code calculated the vibrations at Γ by perturbation theory in HSE06, for the relaxed crystal."], "structure": {"cell": {"a": 4.005}, "sites": [["K", "1a", 0, 0, 0], ["Mg", "1b", 0.5, 0.5, 0.5], ["F", "3c", 0, 0.5, 0.5]], "relaxed_in": "HSE06", "starting_structure": "a measured one from the Crystallography Open Database"}, "values": {"lowest_optical_vibration_at_Γ_in_cm⁻¹": 149, "highest_vibration_at_Γ_without_the_longitudinal_shift_in_cm⁻¹": 443}, "notes_on_the_results": {"notes": ["Optical vibrations at Γ in cm⁻¹, each with the element that has the largest share of its kinetic energy: 149 (×3, 67% K), 191 (×3, 100% F), 294 (×3, 52% F), 443 (×3, 73% F). In a polar crystal these are the transverse frequencies.", "Each element's frequency in cm⁻¹, if one of its atoms moved in every primitive cell, all in step, with the other atoms held, as a root mean square over sites and directions: K 124, Mg 309 and F 277. The root mean square of all the frequencies at Γ, with the three acoustic ones as zero, is 261 cm⁻¹."]}, "run_times": {"this_calculation": ["Our DFT code, HSE06 DFPT Γ-point phonons with their ground state (5 atoms, 128 k-points): 54 s on 16 vCPUs (Intel Xeon)."]}}